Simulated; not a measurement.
{"formula": "NiPt3", "space_group": "Imm2", "property": "electric field gradients and quadrupole couplings", "method": {"name": "r²SCAN", "program": "our DFT code", "known_error": "These runs use our DFT code's usual PAW data, as the ground state did."}, "notes": ["The gradients are for atoms at rest. Vzz is the tensor's principal value of largest size. A coupling is the size of eQVzz/h, for the isotope's tabulated quadrupole moment Q (Stone, IAEA, INDC(NDS)-0833, 2021). A site's number counts its element's sites in the structure's order.", "Spin–orbit coupling is left out, which can move the gradients at and beside Pt. In our tests it moved some heavy elements' by next to nothing, and Bi's in Bi₂Se₃ by over half.", "The gradients are those of the magnetic state, whose order, uneven filling of the orbitals or slight distortion can give a site a gradient or an asymmetry that the structure's symmetry forbids. Where it makes a site's atoms differ, the largest is given. An NQR line leaves out the hyperfine field of that order, which would split it.", "The remaining notes are on the crystal's structure and ground state.", "r²SCAN can give a metal moments that are too large, or that the real one lacks, and can choose the wrong order."], "caution": "Some of these results are doubtful; see the notes after them.", "values": {"sites": {"Ni": {"Vzz_1e21_V_per_m2": 1.05, "asymmetry": 0.28, "isotope": "61Ni", "quadrupole_coupling_size_MHz": 4.11, "highest_NQR_line_MHz": 2.08}, "Pt1": {"Vzz_1e21_V_per_m2": 3.82, "asymmetry": 0.01, "Vzz_axis": "along c"}, "Pt2": {"Vzz_1e21_V_per_m2": -1.89, "asymmetry": 0.01, "Vzz_axis": "towards a neighbouring Pt"}}}, "structure": {"cell": {"a": 2.719, "b": 9.105, "c": 4.687}, "sites": [["Ni", "2a", 0, 0, 0], ["Pt", "2b", 0, 0.5, 0.0098], ["Pt", "4d", 0, 0.2542, 0.6702]], "relaxed_in": "r²SCAN", "starting_structure": "a calculated one from the Alexandria database"}, "ground_state": {"method": "r²SCAN", "program": "our DFT code", "energy_above_hull_meV_per_atom": 76, "magnetic_order": "ferromagnetic"}, "notes_on_the_results": {"notes": ["By Löwdin's projections in our DFT code, Pt1's d orbitals hold 9.02 electrons, and dxy + dx²−y² − (dxz + dyz)/2 − dz² is −0.06, with z along the axis of Vzz; Pt2's d orbitals hold 8.97 electrons, and dxy + dx²−y² − (dxz + dyz)/2 − dz² is −0.02, with z along the axis of Vzz. These counts move charge from anions to cations, so they compare only between sites with like neighbours, and to about 0.03 electron. A positive imbalance makes Vzz more positive, but uneven p orbitals, which aren't counted, often outweigh it.", "The gradient at Pt1 and Pt2 is what is left of large parts that cancel.", "The gradient at Ni is less sure than the known error says. In our repeats of gradients over 0.3 × 10²¹ V/m² that passed our other checks, our DFT code's and VASP's sizes differed by over a quarter at 17 of 48 sites of Ni, against 4% of the sites of most other elements.", "At Ni, a coarser mesh of k-points may change the gradient by up to a quarter, or by 0.04 × 10²¹ V/m² where it is small.", "We haven't compared a gradient at Pt1 and Pt2 with measurement, so the known error doesn't cover it.", "The remaining notes are on the crystal's structure and ground state.", "Another structure of this formula, one built by analogy with a form of CoPt₃, in space group R-3m, lies 73 meV per atom below the crystal."]}, "run_times": {"this_property": ["Our DFT code, r²SCAN single point with electric field gradients (4 atoms, 17,496 k-points, spin-polarised): 4.4 min on 16 vCPUs (Intel Xeon).", "Our DFT code, r²SCAN single point with electric field gradients on a coarser k-mesh as a check (4 atoms, 6,480 k-points, spin-polarised): 53 s on 16 vCPUs (Intel Xeon).", "Our DFT code, r²SCAN single point (4 atoms, 3,645 k-points, spin-polarised): 76 s on 16 vCPUs (AMD EPYC).", "Together these used 1.8 vCPU-hours."]}}